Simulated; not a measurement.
{"formula": "C12H10CoN4O6V2", "space_group": "P-1", "property": "electric field gradients and quadrupole couplings", "method": {"name": "r²SCAN+rVV10", "program": "dft", "known_error": "In our tests on 74 crystals, none a known magnet or with a U, 83 quadrupole couplings lay typically 10% from the measured ones, but small ones can be far off, and in four salts with nearly degenerate d orbitals Fe's Mössbauer splittings were mostly 1.6 to 3 times too large."}, "notes": ["The gradients are for atoms at rest. Vzz is the tensor's principal value of largest size. A coupling is the size of eQVzz/h, for the isotope's tabulated quadrupole moment Q (Stone, IAEA, INDC(NDS)-0833, 2021). A site's number counts its element's sites in the structure's order.", "The gradients are those of the magnetic state, whose order, uneven filling of the orbitals or slight distortion can give a site a gradient or an asymmetry that the structure's symmetry forbids. Where it makes a site's atoms differ, the largest is given. An NQR line leaves out the hyperfine field of that order, which would split it.", "Our tests had no ²H, and no ¹⁴N in a molecule. Where water or a CH₃, NH₃ or NH₄ group turns, a measured coupling is an average, and can be far smaller.", "The remaining notes are on the crystal's structure and ground state.", "Without a U, the gap in r²SCAN+rVV10 of a compound with moments on an open d shell can be several times too narrow.", "r²SCAN+rVV10 can choose the wrong magnetic order, or give one to a crystal that really has none."], "caution": "Some of these results are doubtful; see the notes after them.", "structure": {"cell": {"a": 7.789, "b": 8.604, "c": 11.494, "alpha": 105.84, "beta": 95.76, "gamma": 101.51}, "sites": [["Co", "2i", 0.117, 0.3316, 0.4095], ["V", "2i", 0.2625, 0.7612, 0.472], ["V", "2i", 0.3471, 0.0278, 0.3123], ["C", "2i", 0.0472, 0.5475, 0.7964], ["C", "2i", 0.1517, 0.3419, 0.9486], ["C", "2i", 0.1854, 0.7951, 0.804], ["C", "2i", 0.2115, 0.2575, 0.0256], ["C", "2i", 0.2235, 0.5123, 0.9764], ["C", "2i", 0.2338, 0.2102, 0.6186], ["C", "2i", 0.2662, 0.7616, 0.9016], ["C", "2i", 0.3424, 0.3386, 0.1275], ["C", "2i", 0.3474, 0.597, 0.0818], ["C", "2i", 0.3525, 0.2441, 0.7224], ["C", "2i", 0.3947, 0.4586, 0.6496], ["C", "2i", 0.409, 0.5092, 0.1556], ["O", "2i", 0.0943, 0.7959, 0.5446], ["O", "2i", 0.2017, 0.147, 0.3152], ["O", "2i", 0.246, 0.5578, 0.4248], ["O", "2i", 0.2545, 0.8361, 0.3418], ["O", "2i", 0.4112, 0.9907, 0.1797], ["O", "2i", 0.4658, 0.8583, 0.5717], ["N", "2i", 0.0494, 0.6613, 0.7392], ["N", "2i", 0.1778, 0.6025, 0.8962], ["N", "2i", 0.2615, 0.3448, 0.5738], ["N", "2i", 0.4545, 0.4032, 0.7426], ["H", "2i", 0.0459, 0.5719, 0.2295], ["H", "2i", 0.0542, 0.2746, 0.8672], ["H", "2i", 0.1584, 0.1247, 0.0047], ["H", "2i", 0.1304, 0.0997, 0.5741], ["H", "2i", 0.2166, 0.9044, 0.7746], ["H", "2i", 0.3753, 0.8359, 0.9725], ["H", "2i", 0.3725, 0.1716, 0.783], ["H", "2i", 0.3908, 0.267, 0.1817], ["H", "2i", 0.3941, 0.7304, 0.1062], ["H", "2i", 0.4521, 0.5776, 0.6389]], "relaxed_in": "r²SCAN+rVV10", "starting_structure": "a measured one from the Crystallography Open Database"}, "values": {"sites": {"Co": {"Vzz_1e21_V_per_m2": -13.3, "asymmetry": 0.79, "isotope": "59Co", "quadrupole_coupling_size_MHz": 135, "highest_NQR_line_MHz": 26.9}, "V1": {"Vzz_1e21_V_per_m2": -2.17, "asymmetry": 0.33, "Vzz_axis": "at 26° to its shortest bond (to O)", "isotope": "51V", "quadrupole_coupling_size_MHz": 2.73, "highest_NQR_line_MHz": 0.579}, "V2": {"Vzz_1e21_V_per_m2": -3.77, "asymmetry": 0.81, "Vzz_axis": "at 33° to its shortest bond (to O)", "isotope": "51V", "quadrupole_coupling_size_MHz": 4.73, "highest_NQR_line_MHz": 0.944}, "C1": {"Vzz_1e21_V_per_m2": -2.07, "asymmetry": 0.36}, "C2": {"Vzz_1e21_V_per_m2": 2.24, "asymmetry": 0.31}, "C3": {"Vzz_1e21_V_per_m2": -2.15, "asymmetry": 0.17}, "C4": {"Vzz_1e21_V_per_m2": 3.07, "asymmetry": 0.03}, "C5": {"Vzz_1e21_V_per_m2": -3.03, "asymmetry": 0.27}, "C6": {"Vzz_1e21_V_per_m2": -2.25, "asymmetry": 0.14}, "C7": {"Vzz_1e21_V_per_m2": -2.74, "asymmetry": 0.58}, "C8": {"Vzz_1e21_V_per_m2": 2.61, "asymmetry": 0.29}, "C9": {"Vzz_1e21_V_per_m2": 2.1, "asymmetry": 0.37}, "C10": {"Vzz_1e21_V_per_m2": -2.6, "asymmetry": 0.64}, "C11": {"Vzz_1e21_V_per_m2": -2.11, "asymmetry": 0.26}, "C12": {"Vzz_1e21_V_per_m2": -3.11, "asymmetry": 0.28}, "O1": {"Vzz_1e21_V_per_m2": 1.89, "asymmetry": 0.46, "isotope": "17O", "quadrupole_coupling_size_MHz": 1.17, "highest_NQR_line_MHz": 0.338}, "O2": {"Vzz_1e21_V_per_m2": -4.41, "asymmetry": 0.59, "isotope": "17O", "quadrupole_coupling_size_MHz": 2.73, "highest_NQR_line_MHz": 0.773}, "O3": {"Vzz_1e21_V_per_m2": 2.31, "asymmetry": 0.51, "isotope": "17O", "quadrupole_coupling_size_MHz": 1.43, "highest_NQR_line_MHz": 0.41}, "O4": {"Vzz_1e21_V_per_m2": 4.01, "asymmetry": 0.91, "isotope": "17O", "quadrupole_coupling_size_MHz": 2.48, "highest_NQR_line_MHz": 0.666}, "O5": {"Vzz_1e21_V_per_m2": -2.48, "asymmetry": 0.52, "isotope": "17O", "quadrupole_coupling_size_MHz": 1.54, "highest_NQR_line_MHz": 0.44}, "O6": {"Vzz_1e21_V_per_m2": 4.21, "asymmetry": 0.88, "isotope": "17O", "quadrupole_coupling_size_MHz": 2.61, "highest_NQR_line_MHz": 0.704}, "N1": {"Vzz_1e21_V_per_m2": -5.44, "asymmetry": 0.3, "isotope": "14N", "quadrupole_coupling_size_MHz": 2.69, "highest_NQR_line_MHz": 2.22}, "N2": {"Vzz_1e21_V_per_m2": -4.9, "asymmetry": 0.22, "isotope": "14N", "quadrupole_coupling_size_MHz": 2.42, "highest_NQR_line_MHz": 1.95}, "N3": {"Vzz_1e21_V_per_m2": -5.41, "asymmetry": 0.34, "isotope": "14N", "quadrupole_coupling_size_MHz": 2.67, "highest_NQR_line_MHz": 2.23}, "N4": {"Vzz_1e21_V_per_m2": -4.93, "asymmetry": 0.18, "isotope": "14N", "quadrupole_coupling_size_MHz": 2.44, "highest_NQR_line_MHz": 1.94}, "H1": {"Vzz_1e21_V_per_m2": 2.85, "asymmetry": 0.12, "isotope": "2H", "quadrupole_coupling_size_MHz": 0.197, "highest_NQR_line_MHz": 0.153}, "H2": {"Vzz_1e21_V_per_m2": 2.87, "asymmetry": 0.09, "isotope": "2H", "quadrupole_coupling_size_MHz": 0.198, "highest_NQR_line_MHz": 0.153}, "H3": {"Vzz_1e21_V_per_m2": 2.86, "asymmetry": 0.06, "isotope": "2H", "quadrupole_coupling_size_MHz": 0.198, "highest_NQR_line_MHz": 0.151}, "H4": {"Vzz_1e21_V_per_m2": 2.93, "asymmetry": 0.07, "isotope": "2H", "quadrupole_coupling_size_MHz": 0.202, "highest_NQR_line_MHz": 0.156}, "H5": {"Vzz_1e21_V_per_m2": 3.03, "asymmetry": 0.08, "isotope": "2H", "quadrupole_coupling_size_MHz": 0.21, "highest_NQR_line_MHz": 0.161}, "H6": {"Vzz_1e21_V_per_m2": 2.94, "asymmetry": 0.12, "isotope": "2H", "quadrupole_coupling_size_MHz": 0.203, "highest_NQR_line_MHz": 0.158}, "H7": {"Vzz_1e21_V_per_m2": 2.96, "asymmetry": 0.12, "isotope": "2H", "quadrupole_coupling_size_MHz": 0.205, "highest_NQR_line_MHz": 0.16}, "H8": {"Vzz_1e21_V_per_m2": 2.9, "asymmetry": 0.08, "isotope": "2H", "quadrupole_coupling_size_MHz": 0.2, "highest_NQR_line_MHz": 0.154}, "H9": {"Vzz_1e21_V_per_m2": 2.75, "asymmetry": 0.12, "isotope": "2H", "quadrupole_coupling_size_MHz": 0.19, "highest_NQR_line_MHz": 0.148}, "H10": {"Vzz_1e21_V_per_m2": 2.9, "asymmetry": 0.11, "isotope": "2H", "quadrupole_coupling_size_MHz": 0.201, "highest_NQR_line_MHz": 0.156}}}, "ground_state": {"method": "r²SCAN+rVV10", "program": "dft", "energy_above_hull_meV_per_atom": 183, "magnetic_order": "antiferromagnetic"}, "notes_on_the_results": {"notes": ["By Löwdin's projections, V1's d orbitals hold 3.28 electrons, and dxy + dx²−y² − (dxz + dyz)/2 − dz² is −0.14, with z along the axis of Vzz; V2's d orbitals hold 3.28 electrons, and dxy + dx²−y² − (dxz + dyz)/2 − dz² is −0.23, with z along the axis of Vzz. These counts move charge from anions to cations, so they compare only between sites with like neighbours, and to about 0.03 electron. A positive imbalance makes Vzz more positive, but uneven p orbitals, which aren't counted, often outweigh it.", "Where the asymmetry is near 1, Vzz's sign and axis say little.", "The remaining notes are on the crystal's structure and ground state.", "Its volume ends 5% smaller than in the measured structure from which it began."]}, "run_times": {"this_property": ["r²SCAN+rVV10 single point with electric field gradients, 2 runs (70 atoms, 60 k-points, spin-polarised): 7.0 to 7.9 min each on 16 vCPUs (AMD EPYC).", "r²SCAN+rVV10 single point (70 atoms, 60 k-points, spin-polarised): 11 min on 16 vCPUs (AMD EPYC).", "Together these used 7.0 vCPU-hours."]}}